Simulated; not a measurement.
{"material": "amorphous Ge₁₃Se₅₆S₃₁", "nominal_atomic_percent": {"Ge": 13.0, "S": 31.0, "Se": 56.0}, "how_its_cells_were_made": "A learned potential (a NEP) cooled 6 melts of about 100 atoms (starting temperature 1200 K) at 0.7 K/ps, under 0.3 GPa, and another, PET-MAD, annealed them. VASP, in r²SCAN+rVV10 without spin, then relaxed each glass's atoms and volume at 0 K. The melts were cooled under a load, which was chosen to bring six trial glasses near their measured densities. So fast a quench leaves more disorder than a real glass has, and the composition may really crystallise or unmix.", "cell": "Number 5 of 6. One cell's values scatter about the glass's.", "atoms_in_the_cell": {"Ge": 13, "S": 31, "Se": 56}, "structure": {"method": "A learned potential's quench, last relaxed in r²SCAN+rVV10 by our DFT code.", "cubic_cell_side_angstrom": 14.405, "positions_angstrom": {"Ge": [[2.68, 5.06, 9.82], [5.56, 6.43, 11.68], [11.86, 13.89, 6.59], [14.0, 10.78, 13.41], [13.79, 14.04, 9.59], [8.02, 2.6, 2.51], [0.17, 7.87, 7.18], [11.39, 3.24, 2.86], [10.26, 14.35, 3.63], [1.36, 12.5, 1.53], [2.75, 13.62, 4.3], [0.81, 0.22, 7.16], [13.21, 6.1, 3.05]], "S": [[12.14, 4.42, 10.01], [6.47, 6.66, 2.09], [5.13, 13.75, 11.07], [4.33, 5.97, 13.5], [4.85, 13.84, 3.5], [4.09, 1.99, 9.17], [6.11, 10.84, 4.71], [11.59, 6.19, 1.48], [13.64, 0.41, 5.6], [11.49, 4.23, 0.85], [0.57, 12.67, 8.25], [1.27, 14.35, 2.76], [0.63, 7.54, 11.06], [3.44, 13.24, 10.26], [6.01, 2.87, 3.47], [1.98, 4.88, 7.65], [5.23, 4.39, 7.09], [8.97, 6.44, 7.17], [12.97, 4.15, 4.12], [8.06, 3.58, 0.49], [2.15, 10.83, 2.84], [0.35, 8.38, 4.99], [11.44, 11.81, 5.88], [1.9, 11.6, 4.75], [9.44, 3.64, 3.86], [4.78, 7.77, 2.42], [3.43, 3.17, 10.77], [8.23, 12.18, 14.13], [13.08, 9.35, 8.05], [6.33, 8.55, 11.71], [0.95, 6.19, 2.41]], "Se": [[1.88, 1.92, 13.77], [11.99, 1.92, 12.22], [5.97, 1.15, 9.77], [5.68, 11.91, 2.85], [2.75, 12.71, 14.02], [4.62, 9.13, 0.69], [5.28, 5.89, 5.47], [5.9, 3.51, 0.05], [12.66, 8.01, 4.36], [9.68, 8.52, 7.24], [8.0, 11.63, 12.06], [10.21, 9.41, 1.09], [5.55, 7.93, 6.59], [2.89, 0.65, 6.16], [13.0, 7.87, 11.77], [8.04, 7.48, 3.46], [13.78, 13.62, 11.9], [3.55, 9.08, 6.24], [1.93, 10.7, 13.0], [7.27, 13.0, 7.34], [7.12, 3.29, 6.86], [6.22, 11.44, 8.81], [8.47, 0.99, 12.37], [6.4, 1.68, 5.3], [11.52, 13.91, 8.92], [3.51, 1.06, 0.93], [14.28, 5.52, 7.64], [0.9, 5.31, 11.35], [0.24, 3.11, 0.45], [10.26, 11.68, 0.49], [7.37, 4.88, 11.48], [8.0, 11.56, 5.63], [8.3, 0.23, 2.33], [0.74, 5.43, 0.34], [3.98, 11.69, 8.51], [10.83, 3.57, 8.36], [3.21, 7.86, 13.67], [12.04, 1.02, 2.46], [10.02, 0.75, 5.82], [13.53, 12.22, 0.82], [11.19, 12.14, 3.69], [9.7, 7.5, 12.51], [11.11, 4.15, 11.89], [12.72, 11.51, 11.56], [7.65, 8.56, 13.42], [10.78, 5.19, 6.72], [5.41, 1.23, 13.99], [11.28, 8.55, 9.0], [8.77, 13.65, 10.91], [8.84, 6.52, 10.61], [2.1, 8.89, 8.1], [4.21, 6.84, 9.77], [0.38, 1.7, 8.97], [13.26, 8.61, 14.0], [10.45, 1.0, 13.69], [8.48, 9.63, 2.76]]}}, "density": {"method": "The volume that VASP's r²SCAN+rVV10 gave after the learned potential's quench.", "known_error": "It was about 4% under the measured density in 32 chalcogenide glasses and films.", "g_per_cm3": 3.53}, "thermal_conductivity": {"method": "Calculated by the harmonic theory of Allen and Feldman, in r²SCAN+rVV10 without spin, by our plane-wave PAW DFT code. That relaxed the cell's atoms again at its volume, to 0.003 eV/Å, and found its force constants by perturbation theory, at 300 eV and Γ. They were interpolated to 4×4×4 wavevectors, with the long-ranged forces of the Born charges. A mode's diffusivity sums its couplings to the others by the heat flux, and we gave that sum's delta function a Gaussian's standard deviation of 0.45 meV, which is four spacings of the lower half of the modes. The modes have Bose–Einstein statistics, and the structure is frozen at every temperature. Anharmonicity, the long free paths of sound waves, any electrons' heat and a film's interfaces are left out.", "known_error": "It usually reads low, and it failed its check on changes. For about 35 chalcogenide glasses and films at room temperature, it gave a median of about 0.75 of the measured value, and 0.6 to 1.15 for eight in ten. Most bulk selenides read about 0.7, as did Ge₂Sb₂Te₅, the best-measured film, while one laboratory's films and two Te-rich glasses mostly read high. It followed the changes among bulk Ge–Ga–Se glasses, but among like tellurides it did worse than assuming none. Other temperatures are unchecked, and many such glasses soften or crystallise below 600 K.", "at_300_k_w_per_m_k": 0.118, "along_x_y_and_z_at_300_k_w_per_m_k": [0.124, 0.105, 0.125], "by_temperature_w_per_m_k": {"100 K": 0.109, "150 K": 0.114, "200 K": 0.116, "250 K": 0.117, "300 K": 0.118, "400 K": 0.119, "500 K": 0.119, "600 K": 0.119}}, "dielectric_response": {"method": "Perturbation theory in r²SCAN+rVV10 by our DFT code, on one shifted k-point, with the ions' part from the harmonic modes at Γ. One soft mode can dominate that part in a cell.", "known_error": "These weren't checked against measurements, and defect levels in a quenched cell's gap can inflate them. In 99 chalcogenide cells the electronic constant was a median 6% above that of a method in VASP, and the static one 9%.", "electronic_dielectric_constant": 5.73, "static_dielectric_constant": 6.96, "mean_born_charges_e": {"Ge": 2.42, "S": -0.66, "Se": -0.2}}, "run_times": ["r²SCAN+rVV10 relaxation, perturbation theory with a field and Allen–Feldman sums in our DFT code (100 atoms): 876 s on 16 vCPUs (AMD EPYC)."]}